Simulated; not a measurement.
{"formula": "Rh3IrIn4", "space_group": "P4/mmm", "property": "Mössbauer parameters", "of": {"nucleus": "193Ir"}, "method": {"name": "r²SCAN", "program": "dft", "known_error": "These runs use's own PAW data, which differ from the ground state's."}, "notes": ["Spin–orbit coupling is left out, which can move the gradients at and beside Ir and In. In our tests it moved some heavy elements' by next to nothing, and Bi's in Bi₂Se₃ by over half."], "structure": {"cell": {"a": 3.126, "c": 13.527}, "sites": [["Rh", "1a", 0, 0, 0], ["Rh", "2g", 0, 0, 0.2474], ["Ir", "1b", 0, 0, 0.5], ["In", "2h", 0.5, 0.5, 0.124], ["In", "2h", 0.5, 0.5, 0.3725]], "relaxed_in": "r²SCAN", "starting_structure": "a calculated one from the Alexandria database"}, "values": {"sites": {"Ir": {"isomer_shift_mm_per_s": -1.5, "quadrupole_splitting_mm_per_s": 0.8, "Vzz_1e21_V_per_m2": 5.21, "asymmetry": 0, "Vzz_axis": "along c"}}}, "ground_state": {"method": "r²SCAN", "program": "dft", "energy_above_hull_meV_per_atom": 19, "magnetic_order": "none"}, "notes_on_the_results": {"notes": ["The parameters are for atoms at rest. Velocities are for the γ ray of 73 keV. The splitting has the sign of eQVzz, for the ground level's tabulated quadrupole moment Q of +751 mb (Stone, IAEA, INDC(NDS)-0833, 2021).", "By Löwdin's projections in the DFT code, Ir's d orbitals hold 8.25 electrons, and dxy + dx²−y² − (dxz + dyz)/2 − dz² is −0.11, with z along the axis of Vzz. These counts move charge from anions to cations, so they compare only between sites with like neighbours, and to about 0.03 electron. A positive imbalance makes Vzz more positive, but uneven p orbitals, which aren't counted, often outweigh it.", "The isomer shift is against Ir metal, from the density at the nucleus by a straight line that is fitted to the measured shifts of 7 sites. So few sites make the known error itself unsure, and five of them are complex ions, which we calculated in salts of our own choice."]}, "run_times": {"this_property": ["r²SCAN single point with electric field gradients (8 atoms, 2,888 k-points): 47 s on 4 vCPUs (Intel Xeon).", "r²SCAN single point with electric field gradients on a coarser k-mesh as a check (8 atoms, 1,350 k-points): 47 s on 4 vCPUs (Intel Xeon).", "r²SCAN single point (8 atoms, 676 k-points): 26 s on 4 vCPUs (AMD EPYC).", "Together these used 8.0 vCPU-minutes."]}}